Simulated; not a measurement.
{"formula": "Ti4PN2", "space_group": "Cmcm", "property": "plasma frequency and Fermi velocity", "method": {"name": "r²SCAN", "program": "The DFT code and BoltzTraP2 26.3.1", "known_error": "In our tests on 28 metals, its plasma frequencies missed the measured ones by 13% in the median and were mostly too high, most of all in the magnets Fe and FeSn, at 1.7 and 2.6 times the measured."}, "notes": ["BoltzTraP2 interpolated the bands from 258 irreducible k-points. The sums over the Fermi surface are at 300 K, without spin–orbit coupling. The plasma frequency is Drude's, unscreened. All electrons are taken to have one mean free path λ, which isn't calculated. Correlations that make electrons heavier are left out."], "structure": {"cell": {"a": 3.172, "b": 9.975, "c": 10.451}, "sites": [["Ti", "4a", 0, 0, 0], ["Ti", "4c", 0, 0.424, 0.25], ["Ti", "8f", 0, 0.2679, 0.609], ["P", "4c", 0, 0.1073, 0.25], ["N", "8f", 0, 0.3638, 0.0626]], "relaxed_in": "r²SCAN", "starting_structure": "a calculated one from the Alexandria database"}, "values": {"plasma_frequency_eV": 2.85, "rms_fermi_velocity_1e5_m_per_s": 2.38, "resistivity_times_mean_free_path_1e-16_ohm_m2": 16.9, "lowest_plasma_frequency_eV": 2.17, "highest_plasma_frequency_eV": 3.41, "resistivity_times_mean_free_path_along_best_axis_1e-16_ohm_m2": 11.8, "resistivity_times_mean_free_path_along_worst_axis_1e-16_ohm_m2": 25.0}, "ground_state": {"method": "r²SCAN", "program": "dft", "energy_above_hull_meV_per_atom": 61, "magnetic_order": "none"}, "notes_on_the_results": {"notes": ["The plasma frequency is 3.41 eV along a, 2.84 along c and 2.17 along b, with a root mean square of 2.85.", "The resistivity times λ is 11.8 × 10⁻¹⁶ Ω m² along a, 18.9 along c and 25.0 along b, with a harmonic mean of 16.9."]}, "run_times": {"this_property": ["r²SCAN single point with band energies, 3 runs (14 atoms, 288 k-points): from 15 s (bands at 96 k-points) to 24 s (bands at 320 k-points) on 16 vCPUs, summing to 56 s.", "BoltzTraP2, band interpolation and Boltzmann transport, 2 runs (14 atoms, 9 bands): 3 s (96 irreducible k-points) and 3 s (258 irreducible k-points) on 4 vCPUs (AMD EPYC).", "Together these used 15 vCPU-minutes."]}}